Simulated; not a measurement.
{"film": "amorphous In–Ga–Zn oxide (In:Ga:Zn = 3:1:2)", "defect": "an oxygen vacancy", "method": "Plane-wave PAW DFT in VASP 6.6.1, with the potentials In_d, Ga_d_GW, Zn, O and H, at 450 eV, in a periodic amorphous cell of about 72 metal atoms, made self-consistent at the one k-point (¼, ¼, ¼). Each run begins with a rough one in PBEsol, which in a charged cell gives a BRMIX warning, as it starts from neutral atoms. Every run is a single point at a structure that r²SCAN relaxed in our DFT code, in a cell that a learned potential had quenched. A defect's structure is a minimum from a search about one site. It needn't be the lowest there, nor its charge the stable one. The cell has one defect for about 100 O, and a uniform background cancels any charge. Its O are matched to the perfect film's by the least movement, which also names any vacant site, and a distance from the defect is from the nearest of that site and its H. r²SCAN and LAK are meta-GGAs, and HSE06 is a screened hybrid. A quadrupole coupling, as NMR sees it, is C_Q = eQV_zz/h, where V_zz is the largest principal value in size of the electric field gradient at the nucleus, with the atoms at rest and no spin. η is that tensor's asymmetry, from 0 to 1, and near 1 the sign of C_Q means little. Q is 2.85783 for ²H, −25.58 for ¹⁷O, 772 for ¹¹⁵In, 107 for ⁷¹Ga and 122 for ⁶⁷Zn, in mb (Pyykkö, Mol. Phys. 116, 1328, 2018), the last good to 8%. The cores are frozen, so their polarisation is left out. The atoms described are any H, any hydroxyl's O, the nearest metal to any H on metal and, where electrons are trapped, the nearby metal or pair of metals whose spheres gain most s electrons in r²SCAN. Beside an H, those must also match the metals that hold the electrons in our DFT code. If that leaves no O or no metal, the most changed one is added, which is that within 4 Å whose 1s level the defect moves most, up or down. In, Ga and Zn count as bonded to O within 2.65, 2.35 and 2.5 Å, and to H within 2.45, 2.2 and 2.25, and H to O within 1.3.", "film's_making": "The film is modelled by 7 cubic, periodic and stoichiometric cells of 168 atoms, with no surface and no hydrogen of their own. A learned potential cooled each from a melt, at 10 K/ps from 1,900 to 700 K, at no pressure. 1 more of this film's cells was dropped for beginning to crystallise. r²SCAN relaxed the cells to zero pressure, though a cube keeps a shear stress of about 1 GPa, and aged them: it put a vacancy (neutral, and +2) or a proton at each O, or a hydride beside each metal atom, relaxed, undid that and relaxed again, and kept any form that was over 0.04 eV lower with no O–O or metal–metal bond. A wider search can still find lower ones. A sputtered or ALD film isn't made so, and its structure may differ.", "known_errors": "Against PySCF's r²SCAN with all electrons in 11 small molecules, the gradients at In, Ga and Zn were on average 10 to 12% too small with the usual potentials, and 2 to 4% with semicore ones, which free the next s and p shells. With either they were about 4% too small at O, and 3% too large at H. In four cells of amorphous InGaZnO₄, semicore potentials raised In's by 10%, Ga's by 9% and Zn's by 4%. No value here is corrected for that. In five defects' cells with the usual potentials, a cutoff of 600 eV or four k-points moved an element's in r²SCAN by under 1% on average. No larger cell was tried, and no second code has repeated a film.", "lab_check": "Against seven measured couplings of Zn, Ga and O in crystalline oxides and hydroxides, r²SCAN's median miss was 20%, which misses our bar of 15%, LAK's 20% and HSE06's 18%. r²SCAN's were 20 to 26% too small at three Ga, 43% at the one Zn, and up to 17% too large at three O. With semicore potentials, which we tried afterwards, its median miss was 18%. We found none at In or H, or in a film.", "series": "Quadrupole couplings: oxygen vacancies in amorphous In–Ga–Zn oxide (In:Ga:Zn = 3:1:2)", "cell": {"name": "cell 3, site 78", "atoms_with_no_defect": "In36 Ga12 Zn24 O96", "side_Å": 13.04, "film's_density_g/cm³": 6.19}, "charge": "+2", "metals_about_the_vacant_site_in_the_perfect_film": "InZn2", "atoms_within_4_Å_of_the_defect_or_described_below,_by_their_numbers_in_this_cell,_xyz_in_Å": "the vacant site: 0.00 0.00 0.00; O 116: 2.09 0.43 0.30; Zn 55: -1.49 -1.08 1.19; In 34: 2.03 -1.16 -1.09; O 158: -0.06 -1.39 2.32; O 140: -1.53 0.33 -2.37; Zn 71: -0.79 2.06 -1.82; O 106: -2.10 -2.09 -0.37; O 165: 0.38 -2.34 -1.99; Zn 50: 0.89 0.17 3.06; O 150: 1.59 0.12 -2.78; O 111: -2.73 0.26 1.70; In 20: 1.99 2.50 0.46; O 144: 0.95 2.78 -1.45; O 160: -1.57 2.87 -0.15; O 142: 2.65 -2.29 0.56; Ga 36: -0.80 -3.37 -0.92; Zn 62: -3.02 1.84 0.56; O 151: 1.48 2.04 2.64; Zn 63: 1.35 -2.82 1.89; In 27: -0.15 -0.71 -3.61; In 14: -3.21 -0.85 -1.90; In 32: 3.57 -0.55 1.58", "about_this_form": ["The perfect film here is a lower form of the cell, to which the search for this defect led."], "nuclei": [{"nucleus": "¹⁷O of atom 106", "is": "the most changed O within 4 Å", "neighbours_(and_how_many_O_each_metal_has)": "Ga at 1.90 Å (4 O), Zn at 1.96 Å (3 O), Zn at 2.08 Å (4 O), In at 2.26 Å (5 O)", "from_the_defect_Å": 2.98, "in_the_perfect_film": "Ga at 1.91 Å (4 O), Zn at 2.00 Å (4 O), Zn at 2.07 Å (4 O), In at 2.27 Å (5 O)", "moved_from_there_Å": 0.13, "in_the_perfect_film_in_r²SCAN": {"C_Q_MHz": -3.27, "η": 0.58}, "C_Q_MHz": {"r²SCAN": 2.51, "LAK": 2.41, "HSE06": 2.58}, "η": {"r²SCAN": 0.58, "LAK": 0.59, "HSE06": 0.62}}, {"nucleus": "⁶⁷Zn of atom 55", "is": "the most changed metal within 4 Å", "neighbours": "O at 1.85, 1.89 and 1.96 Å; nearest metal Zn at 2.98 Å", "from_the_defect_Å": 2.19, "in_the_perfect_film": "O at 1.90, 1.94, 1.96 and 2.07 Å; nearest metal Zn at 3.07 Å", "moved_from_there_Å": 0.3, "in_the_perfect_film_in_r²SCAN": {"C_Q_MHz": 16.4, "η": 0.51}, "C_Q_MHz": {"r²SCAN": 54.3, "LAK": 55.3, "HSE06": 55.0}, "η": {"r²SCAN": 0.31, "LAK": 0.3, "HSE06": 0.34}}], "other_atoms_within_4_Å": {"columns": "the atom (and its neighbours), its distance from the defect in Å, C_Q in MHz in the perfect film in r²SCAN, the same here in r²SCAN, LAK and HSE06, and η here in r²SCAN", "rows": ["O 116 (In3) 2.15 4.91 4.56 4.17 4.84 0.83", "In 34 (5 O, was 6 O) 2.58 -74 245 242 261 0.93", "O 158 (InZn3) 2.71 1.08 -2.21 -2.10 -2.21 0.05", "O 140 (In3Zn) 2.84 2.28 3.44 3.19 3.56 0.60", "Zn 71 (4 O) 2.86 -14.4 -21.4 -21.7 -22.2 0.78", "O 165 (In2GaZn) 3.10 -1.72 -1.72 -1.57 -1.89 0.46", "Zn 50 (4 O) 3.19 33.3 29.1 29.6 29.5 0.16", "O 150 (In3Zn) 3.20 3.37 2.92 2.76 3.07 0.50", "O 111 (Zn4) 3.22 -0.85 -1.17 -1.05 -1.27 0.55", "In 20 (6 O) 3.23 199 229 225 242 0.63", "O 144 (In2Zn2) 3.27 -1.82 2.04 2.05 -2.00 0.88", "O 160 (GaZn2) 3.28 -5.03 -4.90 -4.68 -5.05 0.82", "O 142 (In2Zn, was In2Zn2) 3.55 2.58 -2.72 -2.50 -2.89 0.92", "Ga 36 (4 O) 3.58 -14.7 -12.6 -12.7 -13.3 0.65", "Zn 62 (4 O) 3.58 26.3 19.9 20.3 20.3 0.86", "O 151 (In3Zn) 3.65 2.64 2.54 2.41 2.70 0.41", "Zn 63 (5 O) 3.65 16.2 -30.1 -30.7 -31.1 0.91", "In 27 (5 O) 3.68 302 331 324 352 0.41", "In 14 (5 O) 3.82 -169 -172 -169 -183 0.49", "In 32 (6 O) 3.94 170 115 113 122 0.39"]}, "run_times": ["r²SCAN ground state, with core levels and field gradients, in VASP, 2 runs (167 to 168 atoms): 605 to 640 s each on 16 vCPUs (AMD EPYC).", "LAK ground state, with core levels and field gradients, in VASP (167 atoms): 810 s on 16 vCPUs (Intel Xeon).", "HSE06 ground state, with core levels and field gradients, in VASP (167 atoms): 4,031 s on 16 vCPUs (AMD EPYC)."]}